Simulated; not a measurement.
{"formula": "LaCu2As2O4Se2", "space_group": "C2/m", "property": "relaxed structure and formation energy", "method": {"name": "r²SCAN", "program": "dft", "known_error": "On oxides and halides in our tests, it missed measured formation enthalpies by 0.07 eV per atom and volumes by 1% on average. Its competing phases and elements may have used any of our builds. Put on one zero, their energies agreed within 0.13 meV per atom in nine of ten, but about one magnetic run in fifty ended in another state."}, "notes": ["A learned potential took the relaxation's first steps, and DFT finished it. No distortion of lower symmetry was looked for, except any that an order of spins or orbitals brings, so the crystal may be unstable against one.", "The hull is built from a list of measured and predicted phases of these elements, in the same method. Most of those were relaxed by a learned potential and then loosely by DFT, which in a few left the potential's cell as it was.", "In our tests the cohesive energies of 22 transition metals missed by 0.4 eV per atom on average, and a compound carries its elements' errors in proportion.", "The states at the Fermi level are averaged over about 0.1 eV.", "Our list of phases has no other structure of this formula, so none was compared."], "structure": {"cell": {"a": 5.833, "b": 5.776, "c": 11.807, "beta": 97.94}, "sites": [["La", "2a", 0, 0, 0], ["Cu", "4h", 0, 0.268, 0.5], ["As", "4i", 0.4664, 0, 0.2037], ["O", "8j", 0.1699, 0.2785, 0.8789], ["Se", "4i", 0.2076, 0, 0.3845]], "relaxed_in": "r²SCAN", "before_relaxation": {"source": "a calculated one from the Alexandria database", "space_group": "C2/m", "cell": {"a": 5.881, "b": 5.795, "c": 12.01, "beta": 96.71}, "sites": [["La", "2a", 0, 0, 0], ["Cu", "4h", 0, 0.2662, 0.5], ["As", "4i", 0.462, 0, 0.2], ["O", "8j", 0.1785, 0.2756, 0.8808], ["Se", "4i", 0.214, 0, 0.3856]]}}, "values": {"formation_energy_eV_per_atom": -1.419, "energy_above_hull_meV_per_atom": 87, "cohesive_energy_eV_per_atom": 4.5, "band_gap_eV": 0.0, "states_at_fermi_level_per_eV_per_atom": 0.24, "unenhanced_sommerfeld_coefficient_mJ_per_K2_per_mol_of_atoms": 0.56, "density_g_per_cm3": 5.38, "volume_Å3_per_atom": 17.91, "magnetic_order": "none", "dimensions_of_bonding": 3, "is_polar": false, "nearest_neighbours_Å": {"As–O": 1.73, "Cu–Se": 2.43, "La–O": 2.45}, "neighbours": {"La": "8 O (4 at 2.45 and 4 at 2.57 Å) [distorted LaO₈ cube]", "Cu": "4 Se (2 at 2.43 and 2 at 2.49 Å) and 4 Cu (1 at 2.68, 2 at 2.92 and 1 at 3.10 Å) [CuSe₄ tetrahedron, angles 103 to 113°]", "As": "2 O at 1.73 Å (95° apart) and 1 Se at 2.78 Å", "O": "1 As at 1.73 Å and 2 La at 2.45 and 2.57 Å", "Se": "4 Cu (2 at 2.43 and 2 at 2.49 Å) and 1 As at 2.78 Å"}, "lowest_mixture_of_other_formulas": [{"formula": "LaAsO4", "space_group": "P2_1/c", "share_of_atoms": 0.545, "formation_energy_eV_per_atom": -2.608, "structure_is_from": "the Materials Project"}, {"formula": "CuAsSe", "space_group": "Pnma", "share_of_atoms": 0.273, "formation_energy_eV_per_atom": -0.172, "structure_is_from": "the Materials Project"}, {"formula": "CuSe", "space_group": "P-3m1", "share_of_atoms": 0.182, "formation_energy_eV_per_atom": -0.203, "structure_is_from": "our own calculations"}], "energy_above_that_mixture_meV_per_atom": 87}, "notes_on_the_results": {"notes": ["Through its 8 O, La shares edges with 4 La and 2 As, and corners with 4 As. Through its 4 Se, Cu shares edges with 4 Cu, and corners with 4 Cu (Cu–Se–Cu 113°) and 4 As. Through its 2 O and 1 Se, As shares an edge with 1 La, and corners with 2 La and 4 Cu.", "The formation energy is relative to double hcp La, fcc Cu, black As (not its usual form), O₂ molecules and trigonal Se.", "The CuAsSe in the mixture lies 3 meV per atom below a measured form, which is in space group Pbcn (COD 1528199).", "No lower state came from starting with parallel or opposed spins.", "Its Fermi level lies about 0.5 eV below a gap of about 1.0 eV, with 1 hole between them for every 11 atoms."]}, "run_times": {"relaxation_and_ground_state": ["The learned potential PET-MAD, first guess at the structure, which DFT may not use (11 atoms): 10 s on 4 vCPUs (AMD EPYC).", "r²SCAN single point, 5 runs (11 atoms): from 17 s (48 k-points, spin-polarised) to 20 s (196 k-points, light settings) on 4 vCPUs (AMD EPYC), summing to 94 s.", "r²SCAN single point, 9 runs: from 11 s (11 atoms, 192 k-points, spin-polarised, light settings) to 22 s (22 atoms, 96 k-points, spin-polarised, light settings) on 16 vCPUs (AMD EPYC), summing to 2.1 min.", "r²SCAN relaxation (11 atoms, 243 k-points, 6 steps): 17 s on 16 vCPUs (AMD EPYC).", "r²SCAN single point with band energies (11 atoms, 256 k-points, bands at 320 k-points): 17 s on 16 vCPUs (AMD EPYC).", "Together these used 50 vCPU-minutes."]}}